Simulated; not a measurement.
{"material": "amorphous SiO₂/largely crystalline HfO₂ with an oxide layer of 75% Ba and 25% Po", "family": "dipole layers between amorphous silica and largely crystalline hafnia", "design": {"dopant": "Ba", "codopant": "Po", "share": 25}, "added_cations_1e14_per_cm2": {"Ba": 5.44, "Po": 1.81}, "method": "Learned potentials made this structure. NEP89 quenched the two films, and PET-MAD relaxed them, and then, with every mass set to 25 u, melted the middle of the stack at 5000 K, held it at 3200 K for 4.5 ps, cooled it to 1400 K in 9 ps and then to 100 K, and relaxed it. r²SCAN at 500 eV (PAW, Γ point, dipole correction) then relaxed it for up to 12 steps, towards 0.12 eV/Å. Atoms tagged 0 stayed where the potentials put them, and those tagged 2 moved as one body. The undoped stacks' and crystalline oxides' values were calculated beforehand in the DFT code, with the same PAW files. A threshold shift is the vacuum step of a blank, which is the same stack with a layer of HfO₂, less this stack's.", "check_against_measurements": "This method missed its check: for six elements, differences between mean shifts were 0.32 V off, where 0.25 was allowed and predicting no change gives 0.44. That supports a large change's direction, and not its size. The other quantities are unchecked. No measured shift was compared for Ba. No measured shift was compared for Po.", "limits": "There is no silicon channel, gate metal or fixed charge, and the layer was put at the interface by hand. The potentials have no explicit long-range electrostatics. PET-MAD's energies favour large dipoles more than r²SCAN's do, so it probably exaggerates differences between layers. The slab's free faces can set its gap. The melt's height is fixed by an assumed volume for each oxide, which the added thickness mostly repeats.", "note": "This is one small glass. Its step scatters from glass to glass by 0.6 to 1.2 V, depending on the layer, so only the mean of many is a prediction. A state's shares are as the DFT code divides it among the atoms, and another division would give other shares.", "zero_of_the_shifts": "The blank only adds HfO₂ to HfO₂, which should shift nothing, yet its vacuum step lies 0.26 ± 0.05 V from that of the stack with no layer, for an unknown cause. So the zero of these shifts is unsure by about that much, and those from the blank were mostly more negative than the measured ones.", "threshold_shift_of_all_cells_V": {"mean": -1.208, "standard_error": 0.083, "cells": 128, "mean_from_the_stack_with_no_layer": -0.944}, "r2SCAN": {"vacuum_step_hafnia_less_silica_eV": -0.158, "slab_gap_eV": 2.885, "highest_filled_state_shares": {"O": 0.96, "Si": 0.0, "Hf": 0.04, "Ba": 0.0, "Po": 0.0}, "lowest_empty_state_shares": {"O": 0.47, "Si": 0.06, "Hf": 0.0, "Ba": 0.0, "Po": 0.46}, "threshold_shift_V": -1.211, "largest_force_left_eV_per_angstrom": 0.072, "dopants": {"Ba": {"effective_coordination_number": 5.99, "oxygen_bond_angstrom": 2.747, "share_of_its_oxygens_on_Si": 0.7, "share_of_its_oxygens_on_Hf": 0.45}, "Po": {"effective_coordination_number": 4.02, "oxygen_bond_angstrom": 2.115, "share_of_its_oxygens_on_Si": 0.89, "share_of_its_oxygens_on_Hf": 0.0}}, "Si_O_Si_bridges": 36, "oxygens_on_one_Si": 24, "O_O_bonds": 0}, "structure_from_the_learned_potentials": {"cell_angstrom": [10.5, 10.5, 30.0], "elements": "O O Si O O O O Si Si O O Si O O O Si O O Si Si Si O O Si O O O Si O O Si Si O O O O O Si Si O O O Si Si O O Si O O Si O O O O O O O O O Si O Si Si O O O O Si Si O O Si Hf O O O Hf Hf O O O Hf O Hf O Hf Hf O O Hf Hf O O O O Hf O O O O Hf Hf O Hf Hf O O O O O O O O O Hf Hf Hf Hf O O O O O Hf O O Hf O O O O Hf O O O Hf Hf O O O Hf O O O O Ba Ba O O Po O Ba O O Ba O Ba O Po O O Ba", "tags": "100010111010110001101101111100110011101101010001000101011110010100001000112212121111212222222122211212122112112211121222122111111112122211221221111111111111111111", "positions_angstrom": [[1.357, 3.048, 12.206], [0.514, 7.755, 8.139], [7.578, 5.099, 6.178], [5.448, 2.96, 7.532], [0.252, 0.755, 12.496], [6.96, 9.418, 5.961], [8.777, 9.532, 12.633], [3.668, 3.705, 15.214], [2.925, 0.367, 9.666], [1.35, 4.02, 5.593], [0.801, 6.749, 14.809], [0.034, 3.964, 6.578], [1.72, 1.105, 10.448], [4.156, 7.327, 19.778], [3.249, 5.728, 5.824], [6.077, 6.374, 8.432], [7.47, 6.648, 5.604], [9.617, 6.082, 9.726], [1.653, 1.48, 12.078], [3.808, 7.034, 6.588], [5.835, 4.831, 10.804], [2.574, 3.238, 16.325], [5.039, 7.69, 5.759], [7.76, 8.858, 11.58], [0.458, 9.224, 14.14], [8.011, 9.418, 10.073], [7.597, 1.499, 10.557], [4.769, 1.018, 15.214], [6.71, 7.757, 7.865], [0.316, 5.029, 7.769], [7.867, 0.416, 9.446], [5.013, 7.892, 18.569], [4.504, 6.445, 7.962], [2.979, 3.756, 7.665], [3.002, 4.865, 14.338], [7.226, 5.47, 18.141], [7.514, 4.674, 10.758], [4.164, 3.02, 8.489], [8.694, 5.868, 11.066], [6.179, 9.11, 12.03], [4.05, 3.232, 5.341], [1.816, 6.047, 9.688], [5.555, 2.891, 5.926], [9.905, 10.316, 13.522], [9.461, 0.794, 8.772], [3.743, 1.508, 8.897], [9.966, 0.881, 7.242], [3.972, 10.01, 10.606], [0.534, 10.145, 6.93], [2.902, 4.169, 6.074], [2.411, 9.718, 8.669], [5.889, 6.301, 9.996], [6.595, 4.036, 5.414], [6.215, 1.295, 15.879], [0.008, 2.388, 6.966], [5.198, 5.219, 12.19], [10.48, 4.124, 14.968], [2.644, 7.768, 13.15], [8.016, 7.252, 11.576], [0.559, 6.25, 8.78], [9.084, 4.483, 6.012], [7.611, 7.038, 17.801], [1.488, 8.949, 7.583], [4.851, 3.832, 9.828], [8.576, 0.774, 6.432], [6.12, 1.372, 5.75], [6.996, 5.216, 7.713], [7.029, 0.372, 6.687], [1.629, 8.091, 14.336], [2.605, 8.134, 6.698], [6.599, 0.377, 8.311], [6.583, 7.89, 6.24], [2.565, 9.496, 17.347], [8.14, 8.95, 20.991], [6.578, 5.52, 24.651], [1.659, 0.272, 22.845], [3.614, 3.858, 20.272], [2.77, 9.019, 23.127], [4.078, 2.027, 18.813], [9.436, 3.77, 22.646], [2.216, 0.303, 19.237], [0.064, 3.794, 20.543], [3.423, 4.783, 18.465], [7.479, 3.894, 19.807], [4.136, 2.022, 24.615], [2.174, 7.327, 20.301], [0.184, 0.268, 24.232], [4.189, 0.273, 22.651], [9.384, 2.022, 24.606], [2.773, 2.022, 23.136], [8.02, 5.519, 23.123], [9.383, 5.524, 24.602], [6.579, 9.015, 24.651], [3.137, 2.014, 21.113], [1.327, 2.02, 24.659], [5.434, 0.266, 24.236], [4.186, 3.769, 22.652], [2.989, 0.842, 12.697], [5.003, 4.372, 15.898], [6.905, 3.767, 22.844], [5.244, 4.895, 17.808], [5.433, 7.267, 24.229], [8.265, 5.458, 20.927], [5.434, 3.768, 24.237], [8.022, 2.019, 23.129], [9.337, 3.673, 19.025], [2.74, 5.448, 21.057], [1.656, 3.77, 22.846], [0.395, 1.968, 21.148], [0.44, 5.933, 20.189], [9.434, 7.268, 22.64], [6.906, 0.268, 22.842], [4.866, 6.865, 17.282], [9.094, 7.298, 18.473], [5.761, 1.137, 17.899], [0.181, 3.77, 24.235], [7.922, 0.249, 20.102], [2.77, 5.521, 23.129], [1.326, 5.522, 24.653], [9.438, 0.273, 22.644], [4.464, 9.435, 18.277], [4.184, 7.267, 22.645], [6.579, 2.016, 24.655], [3.951, 0.334, 20.453], [7.88, 2.165, 20.88], [9.789, 0.128, 19.4], [0.742, 0.082, 20.676], [5.501, 4.376, 19.962], [2.523, 8.532, 15.642], [5.848, 0.467, 19.976], [0.422, 8.513, 20.716], [0.181, 7.269, 24.227], [6.625, 7.956, 18.782], [1.653, 7.27, 22.835], [4.136, 9.018, 24.602], [8.02, 9.018, 23.121], [2.268, 2.0, 17.842], [2.796, 9.229, 21.056], [6.904, 7.269, 22.834], [1.328, 9.016, 24.651], [9.353, 7.257, 20.49], [9.385, 9.02, 24.597], [4.134, 5.522, 24.607], [1.542, 3.311, 19.185], [7.566, 0.328, 18.11], [3.522, 7.26, 10.843], [9.398, 9.486, 16.775], [9.543, 5.109, 12.205], [1.246, 0.466, 16.971], [5.031, 0.433, 12.161], [7.604, 7.472, 16.28], [5.043, 6.9, 14.448], [9.222, 0.618, 14.715], [4.911, 10.283, 14.145], [9.72, 2.946, 10.497], [3.887, 0.692, 16.559], [8.512, 2.714, 15.928], [4.226, 2.356, 14.467], [0.925, 5.0, 13.476], [1.838, 7.937, 18.374], [6.551, 2.977, 18.065], [1.044, 5.545, 17.26]]}, "structure_after_r2SCAN": {"cell_angstrom": [10.5, 10.5, 30.0], "elements": "O O Si O O O O Si Si O O Si O O O Si O O Si Si Si O O Si O O O Si O O Si Si O O O O O Si Si O O O Si Si O O Si O O Si O O O O O O O O O Si O Si Si O O O O Si Si O O Si Hf O O O Hf Hf O O O Hf O Hf O Hf Hf O O Hf Hf O O O O Hf O O O O Hf Hf O Hf Hf O O O O O O O O O Hf Hf Hf Hf O O O O O Hf O O Hf O O O O Hf O O O Hf Hf O O O Hf O O O O Ba Ba O O Po O Ba O O Ba O Ba O Po O O Ba", "tags": "100010111010110001101101111100110011101101010001000101011110010100001000112212121111212222222122211212122112112211121222122111111112122211221221111111111111111111", "positions_angstrom": [[1.48, 2.772, 12.404], [0.514, 7.755, 8.139], [7.578, 5.099, 6.178], [5.448, 2.96, 7.532], [0.42, 0.445, 12.55], [6.96, 9.418, 5.961], [8.9, 9.339, 12.545], [3.912, 3.32, 15.214], [3.016, 0.314, 9.67], [1.35, 4.02, 5.593], [1.074, 6.394, 14.96], [0.034, 3.964, 6.578], [1.832, 0.989, 10.533], [4.627, 6.885, 19.704], [3.249, 5.728, 5.824], [6.077, 6.374, 8.432], [7.47, 6.648, 5.604], [9.64, 6.102, 9.688], [1.805, 1.219, 12.181], [3.808, 7.034, 6.588], [5.919, 4.742, 10.77], [2.84, 2.825, 16.32], [5.039, 7.69, 5.759], [7.862, 8.698, 11.489], [0.61, 8.762, 14.002], [8.128, 9.279, 9.977], [7.541, 1.247, 10.661], [5.081, 0.653, 15.206], [6.71, 7.757, 7.865], [0.316, 5.029, 7.769], [7.884, 0.302, 9.435], [5.458, 7.48, 18.491], [4.504, 6.445, 7.962], [2.979, 3.756, 7.665], [3.189, 4.444, 14.317], [7.642, 5.049, 18.16], [7.59, 4.552, 10.704], [4.164, 3.02, 8.489], [8.796, 5.731, 11.033], [6.284, 9.001, 11.882], [4.05, 3.232, 5.341], [1.847, 6.075, 9.653], [5.555, 2.891, 5.926], [10.076, 9.935, 13.514], [9.461, 0.794, 8.772], [3.743, 1.508, 8.897], [9.966, 0.881, 7.242], [4.123, 9.968, 10.535], [0.534, 10.145, 6.93], [2.902, 4.169, 6.074], [2.411, 9.718, 8.669], [5.928, 6.233, 9.995], [6.595, 4.036, 5.414], [6.542, 0.89, 15.848], [0.008, 2.388, 6.966], [5.333, 5.044, 12.194], [10.703, 3.763, 15.022], [2.811, 7.311, 13.174], [8.062, 7.09, 11.555], [0.559, 6.25, 8.78], [9.084, 4.483, 6.012], [8.061, 6.6, 17.801], [1.488, 8.949, 7.583], [4.875, 3.798, 9.815], [8.576, 0.774, 6.432], [6.12, 1.372, 5.75], [6.996, 5.216, 7.713], [7.029, 0.372, 6.687], [1.834, 7.725, 14.365], [2.605, 8.134, 6.698], [6.599, 0.377, 8.311], [6.583, 7.89, 6.24], [2.929, 9.091, 17.378], [8.628, 8.487, 20.973], [7.102, 5.047, 24.645], [2.182, -0.201, 22.839], [4.056, 3.397, 20.265], [3.294, 8.546, 23.121], [4.511, 1.59, 18.8], [9.959, 3.297, 22.641], [2.666, -0.152, 19.247], [0.46, 3.33, 20.542], [3.848, 4.336, 18.452], [7.903, 3.462, 19.791], [4.659, 1.549, 24.609], [2.67, 6.866, 20.292], [0.707, -0.204, 24.226], [4.712, -0.2, 22.645], [9.908, 1.549, 24.6], [3.296, 1.549, 23.13], [8.543, 5.046, 23.117], [9.906, 5.052, 24.596], [7.103, 8.542, 24.646], [3.609, 1.545, 21.108], [1.85, 1.547, 24.653], [5.958, -0.207, 24.23], [4.71, 3.296, 22.646], [3.153, 0.559, 12.739], [5.238, 4.024, 15.864], [7.429, 3.294, 22.838], [5.646, 4.471, 17.778], [5.957, 6.794, 24.224], [8.791, 4.953, 20.912], [5.957, 3.295, 24.231], [8.545, 1.546, 23.123], [9.767, 3.22, 18.961], [3.241, 5.007, 21.054], [2.18, 3.297, 22.84], [0.84, 1.518, 21.143], [0.922, 5.466, 20.156], [9.957, 6.796, 22.634], [7.43, -0.205, 22.836], [5.31, 6.447, 17.216], [9.537, 6.846, 18.496], [6.168, 0.709, 17.874], [0.705, 3.297, 24.229], [8.357, -0.209, 20.073], [3.293, 5.048, 23.123], [1.849, 5.049, 24.647], [9.961, -0.2, 22.638], [4.893, 9.006, 18.17], [4.708, 6.794, 22.639], [7.102, 1.543, 24.65], [4.413, -0.134, 20.466], [8.349, 1.711, 20.84], [10.235, -0.345, 19.413], [1.179, -0.369, 20.697], [5.935, 3.921, 19.933], [2.745, 8.29, 15.594], [6.293, -0.015, 19.93], [0.917, 8.048, 20.728], [0.704, 6.796, 24.221], [7.067, 7.574, 18.722], [2.176, 6.797, 22.829], [4.66, 8.545, 24.596], [8.543, 8.546, 23.115], [2.679, 1.573, 17.866], [3.308, 8.744, 21.048], [7.427, 6.796, 22.828], [1.851, 8.544, 24.646], [9.853, 6.809, 20.506], [9.909, 8.547, 24.591], [4.658, 5.049, 24.601], [1.986, 2.879, 19.227], [8.028, -0.01, 18.069], [3.575, 7.229, 10.828], [9.82, 9.018, 16.78], [9.716, 4.965, 12.103], [1.593, 0.08, 17.033], [5.193, 0.285, 12.151], [8.098, 7.02, 16.28], [5.25, 6.486, 14.422], [9.465, 0.168, 14.778], [5.168, 9.99, 14.058], [9.698, 2.634, 10.884], [4.211, 0.312, 16.547], [8.97, 2.221, 16.207], [4.539, 2.002, 14.455], [1.154, 4.696, 13.595], [2.27, 7.485, 18.358], [6.944, 2.569, 18.017], [1.308, 5.098, 17.396]]}, "run_times": ["melt and quench of 2 cells with the learned potential PET-MAD, 64 runs (162 atoms): 1,970 to 12,846 s each on 4 vCPUs (AMD EPYC, Intel Xeon).", "r²SCAN relaxation, 128 runs (162 atoms): 371 to 2,532 s each on 16 vCPUs (AMD EPYC, Intel Xeon).", "HSE06 single point, 4 runs (162 atoms): 584 to 1,464 s each on 16 vCPUs (AMD EPYC, Intel Xeon)."]}